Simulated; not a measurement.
{"formula": "Zr4V3WFe4", "space_group": "Amm2", "property": "orbital make-up of the electronic states", "method": {"name": "r²SCAN, with Löwdin's projections of the states", "program": "our DFT code", "known_error": "In our tests on 61 crystals, our DFT code and VASP agreed within 0.05 eV on a centre and 1 point on a share nine times in ten, but another choice of orbitals often changes a share by 10 to 60% of itself, and typically moves a centre by 0.1 eV, or by 0.3 for an early metal's d and 0.7 for a metal's p."}, "notes": ["Our DFT code projects the states on free atoms' orbitals, made orthogonal by Löwdin's method, and our own script averages over energy, so counts and shares are approximate.", "A shell's centre is the mean energy of the middle 80% of its filled states, over all its element's atoms, and its marks are the means around their 10% and 90% points. Its count includes its share of the bonds, so a formally empty shell has one too.", "Energies are from the Fermi level, and states are counted down to −12 eV, or −17 for Zr 4d, V 3d and W 5d. A shell may have gaps between its marks, so its centre is a mean and needn't be a level. Weight in a distant band can pull a mark far out, and the centre too.", "Densities of states are of both spins, and are converged to about 5%, except beside narrow peaks and in dips. Those at the Fermi level are averaged over about 0.1 eV, so beside a steep edge they take in its tail.", "The rest of the states lies in shells that aren't named, such as most elements' outer s, or in no orbital, as between the atoms. Most metals' empty p shells aren't projected on, so their neighbours' counts and shares take in part of that weight.", "These states are calculated without spin–orbit coupling, which would split W 5d.", "The remaining notes are on the crystal's structure and ground state.", "r²SCAN puts the magnetic metals Cr, Fe and Co too low in energy beside many of their compounds, so one that has been made can seem unstable, most of all where that element is among its competing phases.", "r²SCAN can give a metal moments that are too large, or that the real one lacks, and can choose the wrong order."], "structure": {"cell": {"a": 8.442, "b": 5.151, "c": 8.858}, "sites": [["Zr", "4c", 0.1855, 0, 0], ["Zr", "4c", 0.3059, 0, 0.3307], ["V", "2a", 0, 0, 0.506], ["V", "4e", 0.5, 0.2508, 0.5813], ["W", "2b", 0.5, 0, 0.834], ["Fe", "4c", 0.2446, 0, 0.6662], ["Fe", "4d", 0, 0.2483, 0.255]], "relaxed_in": "r²SCAN", "starting_structure": "a calculated one, made by putting other elements into a structure from the Materials Project or the Crystallography Open Database and relaxing it with the learned potential PET-OMat"}, "values": {"filled_shells": {"Zr 4d": {"electrons_per_atom": 3.2, "centre_eV": -1.79, "lower_mark_eV": -3.9, "upper_mark_eV": -0.4}, "V 3d": {"electrons_per_atom": 3.9, "centre_eV": -1.57, "lower_mark_eV": -3.4, "upper_mark_eV": -0.4}, "W 5d": {"electrons_per_atom": 5.2, "centre_eV": -2.11, "lower_mark_eV": -3.7, "upper_mark_eV": -0.8}, "Fe 3d": {"electrons_per_atom": 6.7, "centre_eV": -2.62, "lower_mark_eV": -4.0, "upper_mark_eV": -0.9}}, "states_at_the_fermi_level_per_eV_per_atom": 0.71, "mean_states_per_eV_per_atom_in_ranges_from_the_fermi_level": {"−1.5 to 0 eV": 1.34, "−0.3 to 0 eV": 0.68, "0 to 0.3 eV": 0.83, "0 to 1.5 eV": 1.03}, "shares_at_the_fermi_level_percent": {"Zr 4d": 30, "V 3d": 30, "Fe 3d": 21, "W 5d": 5, "the rest": 14}, "states_at_the_fermi_level_per_eV_per_atom_of_its_element": {"Zr 4d": 0.64, "V 3d": 0.85, "W 5d": 0.41, "Fe 3d": 0.46}}, "ground_state": {"method": "r²SCAN", "program": "our DFT code", "energy_above_hull_meV_per_atom": 19, "magnetic_order": "antiferromagnetic"}, "notes_on_the_results": {"notes": ["Within 1.5 eV of the Fermi level the density of states, per eV and atom and averaged over about 0.1 eV, is highest (1.96) at −1.25 eV. It stays above half of that from −2.43 to −0.38 eV, which reaches beyond those 1.5 eV. Within 1.5 eV of the Fermi level it is lowest (0.65) at −0.10 eV."]}, "run_times": {"this_property": ["Our DFT code, r²SCAN single point with density of states (24 atoms, 192 k-points, 900-point k-mesh for the density of states, spin-polarised): 16 min on 16 vCPUs (AMD EPYC)."]}}